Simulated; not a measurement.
{"what": "the Si 2p and O 1s XPS lines at a defect", "defect": "Si in place of Hf", "place": "3.1 Å from the electrode's outer plane at interface 1, in the monoclinic HfO₂", "stack": "monoclinic HfO₂(010) between TiN(001) electrodes", "series": ["XPS lines: Impurities in place of the oxide's cation at interface 1, in a stack of monoclinic HfO₂(010) between TiN(001) electrodes, by the element", "XPS lines: Si in place of the oxide's cation at the interface, for monoclinic HfO₂ between electrodes, by the electrode"], "model": "The clean cell has 288 atoms and an area of 107 Å², with sides of 10.6 and 10.7 Å. It repeats the electrode and the oxide with no vacuum, so it's a shorted capacitor with two interfaces, whose outer planes of metal are 21.5 Å apart. The electrode is 5 atomic planes of rock-salt TiN(001). It's strained by +2.5% and −3.0% in the plane, to fit the oxide, which has r²SCAN's lattice. The oxide has its exact formula, with no further oxygen for the electrode. From interface 1 to 2, its planes of 8 cations have 12, 12, 16, 16, 16, 16, 13 and 11 O atoms before, between and after them. The electrode has drawn O outwards, so that the oxide's outer layers are rebuilt and have O vacancies of their own. The learned potential PET-MAD annealed its faces from 2200 K, with springs that kept the electrode whole and the layers from mixing. r²SCAN took the lowest of 3 such stacks, tried 14 local disturbances on it (none of the last round lowered it by over 0.06 eV), and relaxed its atoms and period. It is one model, and a real interface has many structures. ", "method": "XPS binding energies by ΔSCF in VASP 6.6.1, with plane waves to 420 eV and PAW potentials, in the meta-GGA r²SCAN, the meta-GGA LAK and the GGA PBEsol, each self-consistent. A binding energy is the total energy with one core electron taken from one atom, less the ground state's, with the atoms held. The valence electrons relax about the hole. The hole is spherical and has no spin, and the other core electrons are frozen, so there are no multiplets, spin–orbit splittings, satellites or widths. The structures were relaxed beforehand in our DFT code's r²SCAN. The runs have the one k-point (¼, ¼, 0), 0.2 eV of Gaussian smearing and no spin. The electron goes to the Fermi level, so the cell stays neutral. The hole's periodic images are removed by this study's own model of a Gaussian charge between grounded plates, with the oxide's calculated optical permittivity. The metal's electrons screen the hole, partly on its own atom, whose gain is counted in the bands within about 1 eV of the Fermi level. Holes are made only in the metal and within about 5.5 Å of it, since in so small a cell a further one and its images can pull the oxide's conduction band down to the Fermi level. The defect has the lowest form that a search found near its site, from starts that were built by rule or proposed by learned potentials. It's named as it was built, and its bonds show what it became. Only a few of the added and near atoms have a hole. Most near ones were picked for a bond to an added atom or for the largest change of their potential in our DFT code, so they aren't typical. The Fermi level sets its charge. Its own images are removed by that model too, with the static permittivity and a charge that is fitted to the far atoms' levels. The PAW files are Hf_sv_GW, N, O, Si_GW and Ti_sv. Where mixing didn't settle, a run went on by direct minimisation, and any error from FEXCP is that first try's.", "known_errors": "Against measurements, this study's HSE06 values (r²SCAN's at metals) were off on average by 0.32 eV (28.4%) in 55 shifts of atoms at interfaces or defects (with the right sign in 50 of the 51 of 0.3 eV or more), 0.33 eV (12.1%) in 16 shifts between layers (with the right sign in 16 of the 16 of 0.3 eV or more) and 0.42 eV (42% of a typical shift of 1 eV) in 38 lines counted from another element's or from a metal's Fermi level. Our marks are 25% with nine right signs in ten for each of the first two groups, and 0.5 eV for the third. By those, the first misses. Without GeO₂'s values, whose miss led us to change Ge's PAW file, the first group was 0.29 eV (26.6%) off, and the first misses. 49 more measured values have no calculated one. A measured peak's assignment to a bonding is itself often inferred, and some were measured on another shell, as Ga's and Ge's 3d. Of the shifts in the first two groups, Si's 36 were 0.20 eV (10.8%) off; O's 12 were 0.50 eV (32.1%) off. As a test of the frozen core, HSE06's shifts between gas molecules were set against all-electron ΔSCF in PySCF: Si 2p was, on average over 5 shifts, 0.26 eV (12%) too large; O 1s was, on average over 15 shifts, 0.02 eV (1%) off. The oxide's binding energies include this model's interface dipole, and are probably too high: against 18 measurements, such stacks' barriers for electrons in our DFT code's HSE06 were 0.8 eV off on average (25%) with oxidised interfaces and 1.3 eV (42%) with stoichiometric ones, mostly too low. In r²SCAN, in two stacks on Ru, a 4 × 4 mesh of k-points lowered the metal's line by 0.12 to 0.13 eV, which can be most of a metal atom's shift, and six of the oxide's by up to 0.06 eV (6% of a shift of 1 eV). In four stacks, twice the area moved eight of the oxide's lines by −0.07 to +0.12 eV. It raised most those whose hole draws part of an electron into the oxide, as happens where the barrier is low. ", "notes": ["With the defect, 12 bonds beyond the defect's own atoms have formed or broken, so the changes include a rearrangement of the stack.", "The electrode has drawn O outwards, so that the oxide's outer layers are rebuilt and have O vacancies of their own. "], "conventions": "A shift is positive where the binding energy is higher, and counts from a layer's mean line in the clean stack: O 1s from that of the monoclinic HfO₂(010). A mean line is that of the layer's regular inner atoms, with their mean initial state and the mean screening of up to three of them. In the oxide they are those 3 to 5.5 Å from the metal, which screens them more than it would a thick film, and so unevenly that this zero is uncertain by a few tenths of an eV. A shift's initial-state part is that of the core's Kohn–Sham level in the ground state, and its final-state part is the rest, which comes from how the hole is screened. Each binding energy is calculated as a difference from the same line in a gas, and put on an absolute scale by the measured Si 2p at 107.3 eV in SiH₄ (as given in Ozaki, arXiv:1607.05544, 2016) and O 1s at 539.9 eV in H₂O (as given in Huang, J. Chem. Theory Comput., 20, 7990, 2024). A shift uses no measured value. Bader charges are our DFT code's, in r²SCAN, without the hole. Atoms keep their numbers in the clean stack. A depth counts from the plane that divides two layers, which an interface's own atoms can lie on either side of. Added atoms follow the last. A change is an atom's binding energy with the defect, less its own in the clean stack. Places in Å count from the defect's centre, with z across the layers.", "mean_lines_of_the_clean_stack": [{"line": "O 1s", "layer": "monoclinic HfO₂(010)", "inner_atoms": 25, "of_which_a_hole_counts_in_the_mean": 3, "shift_eV": "the zero", "O 1s binding energy from the Fermi level, eV": {"r²SCAN": 531.34, "LAK": 531.37, "PBEsol": 531.31}, "standard_deviation_of_their_initial_state_shifts_in_PBEsol_eV": 0.31, "part of the line that is screening by the other layers, in the continuum model, eV": -0.27}], "the_same_atoms_in_the_clean_stack": [{"atom": "O140", "place": "4.3 Å into the monoclinic HfO₂(010) from the electrode's outer plane at interface 1", "bonds_angstrom": {"Hf156": 1.92, "Hf136": 2.078}, "bond_angles_degrees": [168], "bader_charge": -1.31, "O 1s shift, eV": {"r²SCAN": -0.57, "LAK": -0.52, "PBEsol": -0.58}, "parts_of_PBEsol's_shift_eV": {"initial_state": -0.51, "final_state": -0.07}, "O 1s binding energy from the Fermi level, eV": {"r²SCAN": 530.77, "LAK": 530.84, "PBEsol": 530.73}, "its_gain_of_electrons_with_the_hole_in_r²SCAN": 0.0}, {"atom": "O146", "place": "2.1 Å into the monoclinic HfO₂(010) from the electrode's outer plane at interface 1", "bonds_angstrom": {"Hf130": 2.103, "Hf134": 2.147, "Hf136": 2.212, "Ti118": 2.226}, "bader_charge": -1.39, "O 1s shift, eV": {"r²SCAN": 0.22, "LAK": 0.23, "PBEsol": 0.23}, "parts_of_PBEsol's_shift_eV": {"initial_state": 0.44, "final_state": -0.21}, "O 1s binding energy from the Fermi level, eV": {"r²SCAN": 531.56, "LAK": 531.6, "PBEsol": 531.55}, "its_gain_of_electrons_with_the_hole_in_r²SCAN": -0.01}], "with_the_defect": [{"place": "3.1 Å into the monoclinic HfO₂(010) from the electrode's outer plane at interface 1", "new_bonds_angstrom": {"O123–Hf155": 1.96, "O128–Si289": 1.62, "Hf132–O151": 2.28, "Hf133–O145": 2.25, "Hf134–O137": 2.13, "O137–Hf158": 2.13, "O138–Hf153": 2.03, "O140–Si289": 1.61, "O141–Si289": 1.65, "O146–Si289": 1.68, "Hf153–O174": 2.35}, "broken_bonds_angstrom": {"Ti113–O123": 3.59, "Hf129–O137": 3.28, "Hf129–O141": 3.46, "O145–Hf155": 3.77, "Hf153–O169": 3.12}, "atoms_with_a_hole": [{"atom": "Si289", "which": "added", "place": "3.1 Å into the monoclinic HfO₂(010) from the electrode's outer plane at interface 1", "bonds_angstrom": {"O140": 1.614, "O128": 1.621, "O141": 1.651, "O146": 1.676}, "bader_charge": 3.32, "Si 2p binding energy from the Fermi level, eV": {"r²SCAN": 103.69, "LAK": 103.92, "PBEsol": 103.32}, "its_gain_of_electrons_with_the_hole_in_r²SCAN": 0.02}, {"atom": "O140", "which": "bonded to the added Si", "place": "4.1 Å into the monoclinic HfO₂(010) from the electrode's outer plane at interface 1", "bonds_angstrom": {"Si289": 1.614, "Hf156": 2.005}, "bond_angles_degrees": [141], "bader_charge": -1.54, "O 1s shift, eV": {"r²SCAN": 0.79, "LAK": 0.89, "PBEsol": 0.68}, "parts_of_PBEsol's_shift_eV": {"initial_state": 0.14, "final_state": 0.54}, "O 1s binding energy from the Fermi level, eV": {"r²SCAN": 532.13, "LAK": 532.25, "PBEsol": 531.99}, "its_gain_of_electrons_with_the_hole_in_r²SCAN": 0.0, "change_eV": {"r²SCAN": 1.36, "LAK": 1.41, "PBEsol": 1.26}, "parts_of_PBEsol's_change_eV": {"initial_state": 0.65, "final_state": 0.61}}, {"atom": "O146", "which": "bonded to the added Si", "place": "2.3 Å into the monoclinic HfO₂(010) from the electrode's outer plane at interface 1", "bonds_angstrom": {"Si289": 1.676, "Hf130": 2.183, "Hf134": 2.257, "Ti118": 2.344}, "bader_charge": -1.57, "O 1s shift, eV": {"r²SCAN": 1.47, "LAK": 1.53, "PBEsol": 1.38}, "parts_of_PBEsol's_shift_eV": {"initial_state": 1.06, "final_state": 0.32}, "O 1s binding energy from the Fermi level, eV": {"r²SCAN": 532.8, "LAK": 532.9, "PBEsol": 532.69}, "its_gain_of_electrons_with_the_hole_in_r²SCAN": -0.01, "change_eV": {"r²SCAN": 1.24, "LAK": 1.3, "PBEsol": 1.15}, "parts_of_PBEsol's_change_eV": {"initial_state": 0.61, "final_state": 0.54}}], "near_atoms_angstrom": {"Si289": [0.0, 0.0, 0.0], "O140": [-1.14, -0.69, 0.91], "O128": [0.69, -1.06, -1.02], "O141": [0.96, 0.76, 1.11], "O146": [-0.75, 1.22, -0.86], "O151": [1.73, -1.93, 1.09], "Hf132": [0.69, -3.09, -0.58], "O124": [-3.02, -0.58, -1.1], "O126": [1.66, 2.62, -1.12], "Hf130": [-2.93, 1.35, -0.81], "Hf155": [2.71, -0.24, 1.96], "O138": [-1.1, 2.94, 1.29], "Hf134": [-0.08, 3.36, -0.55], "Hf156": [-2.5, -0.24, 2.31], "O144": [-1.27, -3.01, -1.04], "Ti118": [-0.69, 1.09, -3.2], "Hf158": [0.5, 2.27, 2.56]}, "PBEsol's initial-state changes of the near atoms' lines, with no hole, eV": {"O140 1s": 0.65, "O128 1s": 0.46, "O141 1s": 0.54, "O146 1s": 0.61, "O151 1s": -0.04, "Hf132 4f": 0.66, "O124 1s": -0.06, "O126 1s": -0.05, "Hf130 4f": 0.12, "Hf155 4f": 0.17, "O138 1s": 0.37, "Hf134 4f": 0.52, "Hf156 4f": 0.23, "O144 1s": -0.09, "Ti118 2p": -0.08, "Hf158 4f": 0.29}}], "agreement_of_the_functionals_on_the_changes": {"margin": 0.1, "all methods": {"on_each_atom's_sign": {"agree": 2, "disagree": 0}, "on_each_pair's_order": {"agree": 1, "disagree": 0}}, "LAK against r²SCAN": {"on_each_atom's_sign": {"agree": 2, "disagree": 0}, "on_each_pair's_order": {"agree": 1, "disagree": 0}, "mean_difference": 0.055, "mean_absolute_difference_as_percent_of_the_mean_size": 4.2, "mean_absolute_difference_in_changes_between_atoms_as_percent_of_their_mean_size": 8.3}, "PBEsol against r²SCAN": {"on_each_atom's_sign": {"agree": 2, "disagree": 0}, "on_each_pair's_order": {"agree": 1, "disagree": 0}, "mean_difference": -0.095, "mean_absolute_difference_as_percent_of_the_mean_size": 7.3, "mean_absolute_difference_in_changes_between_atoms_as_percent_of_their_mean_size": 8.3}}, "median minutes for one hole on 32 CPUs, with each functional starting from the last one's orbitals": {"PBEsol": 11.0, "r²SCAN": 9.8, "LAK": 15.8}, "run_times": ["single points of the ground state in VASP, in PBEsol, then r²SCAN, then LAK, 2 runs (288 atoms): 1,977 to 6,211 s each on 32 vCPUs (AMD EPYC).", "single points with a core hole in VASP, in PBEsol, then r²SCAN, then LAK, 8 runs (288 atoms): 1,505 to 4,925 s each on 32 vCPUs (AMD EPYC, Intel Xeon)."]}